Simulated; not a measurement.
{"film": "amorphous InGaZnO₄", "defect": "an oxygen vacancy", "series": "Oxygen vacancies in amorphous InGaZnO₄, from site to site", "method": "Plane-wave PAW DFT in our DFT code, at the one k-point (¼, ¼, ¼) and at the film's own fixed lattice. r²SCAN found the structures, with the middle of a smooth cutoff at 330 eV in the searches and then at 540 eV. HSE06, DD-PBE0 and HISS are single points at those structures, at 510 eV. DD-PBE0 has 1/ε∞ = 0.276 of exact exchange, by the film's calculated ε∞, and HISS is a double range-separated hybrid. An even number of electrons was relaxed without spin, and then tested for a lower magnetic state in r²SCAN, but in the hybrids only at saddles with a narrow gap. \"HSE06, relaxed\" is no single point, but has each structure converged again in HSE06. At each charge DFT relaxed starting structures about the site, and for a full shell that stayed there a learned potential proposed more. The lowest form at the site was taken, which needn't be the lowest in the cell. Where hops were searched, it then settled, step by step, into any lower minimum that it reaches with its electrons kept, either over less than 0.2 eV or, if that minimum is no hop away, by a way no higher than its lowest hop. Values are for the settled form unless they say otherwise. A vacancy lies at that O site of the perfect film which is left over when all O are matched to those by the least movement, so it can move while trapped electrons stay on some of the same metals. An ionised one often settles at another site, and its main level then includes that move. Annealing, which wasn't done, would let an ionised one find lower sites and the glass close up further about it, and so raise its levels. A formation energy has the Fermi level at the conduction edge, counts O from ½O₂ and H from ½H₂ at rest, and has Kumagai and Oba's correction for a charge's images. A level (q/q′) is the Fermi level at which those charges tie. Levels are counted from the same method's conduction edge in the perfect cell, with its atoms at rest, so a negative one is in the gap and a positive one in the band. That edge is at Γ, from a 2×2×2 mesh. Electrons that spread over more than a quarter of the atoms are the band's, and give no value. Atoms' shares and charges, lengths and harmonic wavenumbers are r²SCAN's. A free energy adds the ideal gas and three modes for each atom that comes or goes, and no other change in the film's vibrations or edges. To see whether the glass itself had relaxed, each full shell's form was undone, with any missing O put back in the best of up to 25 holes. A form one hop away wasn't, and may include such a gain. It's the end of one of the lowest few hops, and others may end lower. In, Ga and Zn count as bonded to O within 2.65, 2.35 and 2.5 Å, and to H within 2.45, 2.2 and 2.25. A bond to O is broken or made if it passes that by 0.15 Å on both sides. Coordinates are in Å from the O, the vacant site, the H or the middle of two H.", "film's_making": "The film is modelled by 8 cubic, periodic and stoichiometric cells of 168 atoms, with no surface and no hydrogen of their own. A learned potential cooled each from a melt, at 10 K/ps from 1,900 to 700 K, at no pressure. r²SCAN relaxed the cells to zero pressure, though a cube keeps a shear stress of about 1 GPa, and aged them: it put a vacancy (neutral, and +2) or a proton at each O, or a hydride beside each metal atom, relaxed, undid that and relaxed again, and kept any form that was over 0.04 eV lower with no O–O or metal–metal bond. A wider search can still find lower ones. A sputtered or ALD film isn't made so, and its structure may differ.", "known_errors": "At 34 sites r²SCAN's search was repeated with twice the effort and another seed. Of their 60 forms, 49 kept their energy within 0.05 eV. Seven came out lower, by up to 0.4 eV (about 30% of r²SCAN's gap), and four higher, by up to 0.75. Forms in five compositions were relaxed again in cells eight times as large, in r²SCAN at the lower cutoff and with no new search. Some bare vacancies then gave their electrons to the band, and fell by 0.4 to 1.5 eV (30% of r²SCAN's gap or more), so the small cell can hold forms that a film wouldn't. They were all three neutral ones whose filled level lay within 0.3 eV of the conduction edge, three of 13 from there to 0.7, and seven of nine at +1 within 0.6, but none of 13 deeper forms. With electrons kept at the defect, 39 levels moved by 0.05 eV (root mean square; 4% of that gap), and 81 formation energies by 0.06, but 20 others, in which more than five atoms move over 0.5 Å, by 0.18 (15%). At the same structures, 16 r²SCAN levels differed in VASP by 0.04 eV, and 40 formation energies by 0.07 (root mean squares; 3 and 5% of the gap). From each method's conduction edge, 29 levels lay on average 0.57 eV higher in r²SCAN than in the RPA with G₀W₀'s edge, and 0.40 higher in HSE06 (19 and 14% of G₀W₀'s gap). DD-PBE0's and HISS's differed from the RPA's by 2 and 5% of it (root mean squares), though their gaps are 17% wider. Where the ionised vacancy barely stays at its site, how far it settles depends on the search. ", "lab_check": "We found no measured thermodynamic level or formation energy of this defect in an amorphous film, so those and their trends with composition are unchecked. In crystalline ZnO, each method makes the vacancy deep, with no stable +1 charge, as is observed. Its filled level's depth there was 32% (1.0 eV) less than its absorption peak's energy in HSE06, which misses our bar of 0.8 eV, and 9 to 11% less in DD-PBE0 and HISS. With no bar set, 53 neutral vacancies' filled levels in amorphous InGaZnO₄ were compared with the mean optical depths of states in two sorts of transistor, which were put down to vacancies only by comparison with DFT. On average HSE06's were 17 and 31% too shallow, DD-PBE0's 36 and 13% too deep, and HISS's within 15%. HSE06's gap of amorphous InGaZnO₄ is 21% under measured ones, and DD-PBE0's and HISS's are 8 to 9% over.", "cell": {"atoms": "In24 Ga24 Zn24 O96", "side_Å": 12.93, "film's_density_g/cm³": 5.84}, "site": "cell 2, site 164 (InGaZn), an O that was chosen at random, apart from its cell's others", "that_O_in_the_perfect_film": {"its_metals_(and_how_many_O_each_has)": "Ga at 1.84 Å (4 O), Zn at 1.96 Å (4 O), In at 2.19 Å (6 O)", "Bader_charge_e": -1.29, "electron's_potential_energy_over_the_mean_at_O_eV": 0.51, "atoms_within_3.5_Å_xyz": "O 0.00 0.00 0.00; Ga -0.61 0.68 -1.59; Zn 1.70 -0.80 -0.55; In -1.15 -1.28 1.36; O -0.24 -0.65 -2.81; O -1.96 -2.09 -0.52; O -0.72 0.22 2.88; O 0.21 2.27 -2.01; Zn 1.75 2.46 -0.80; O 2.68 0.87 -1.39; O -2.94 0.19 1.17; O 3.02 -0.60 0.99; O -2.42 0.92 -1.94; O 0.25 -2.87 1.67; In -1.93 1.77 2.14; O 1.73 -2.57 -1.44"}, "cell's_gap_eV": {"r²SCAN": 1.43, "HSE06": 2.58, "DD-PBE0": 3.53, "HISS": 3.49, "HSE06, relaxed": 2.64}, "calculated_static_permittivity_in_the_correction": 13.1, "charges": [{"charge": "+2", "starting_structures": "29, of which 4 went to another place or bonding", "film's_change": {"furthest_move": "O by 0.92 Å", "move_over_0.5_Å": "2 O, 1 Ga, 1 In and 1 Zn", "bonds_broken": "1 In–O, 1 Ga–O and 1 Zn–O", "bonds_made": "1 In–O, 1 Ga–O and 2 Zn–O"}, "atoms_within_3.5_Å_xyz": "O 0.27 -0.61 -2.08; Zn 1.90 -0.76 -1.00; In -1.43 -1.41 1.61; Ga -0.67 0.88 -2.46; O -1.94 -1.97 -0.39; O -0.74 0.25 2.74; O 2.89 -0.58 0.83; O 0.15 2.43 -2.01; Zn 1.72 2.54 -0.85; O -2.45 0.88 -1.97; O 2.77 1.03 -1.42; O -3.08 0.24 1.25; O 0.13 -2.85 1.75; In -1.99 1.85 2.08", "formation_energy_eV": {"r²SCAN": 3.02, "HSE06": 3.23, "DD-PBE0": 4.06, "HISS": 4.16, "HSE06, relaxed": 3.29}, "of_which_the_images'_correction_in_r²SCAN_eV": 0.4, "a_lower_form_one_hop_away": {"hop": "the vacancy moves", "barrier_in_r²SCAN_eV": 1.18, "formation_energy_eV": {"r²SCAN": 2.7, "HSE06": 2.96, "DD-PBE0": 3.81, "HISS": 4.05, "HSE06, relaxed": 3.02}}}, {"charge": "+1", "starting_structures": "4, of which 2 gave electrons to the conduction band", "trapped_electrons": {"of_the_highest_filled_level": "Ga with 3 O has 31% (and gains 0.48 e), Zn with 4 O has 4% (and gains 0.05 e)", "closest_of_those_metals": "Ga–Zn at 3.03 Å, against 2.94 in the perfect film"}, "film's_change": {"furthest_move": "Zn by 0.57 Å", "move_over_0.5_Å": "2 Zn and 1 O", "bonds_made": "2 Zn–O"}, "trapped_electrons'_Kohn–Sham_level_eV": {"r²SCAN": -0.49, "HSE06": -0.92, "DD-PBE0": -1.75, "HISS": -1.39, "HSE06, relaxed": -1.02}, "formation_energy_eV": {"r²SCAN": 4.1, "HSE06": 4.25, "DD-PBE0": 4.72, "HISS": 5.06, "HSE06, relaxed": 4.27}, "of_which_the_images'_correction_in_r²SCAN_eV": 0.14}, {"charge": "0", "starting_structures": "34, of which 8 gave electrons to the conduction band", "trapped_electrons": {"of_the_highest_filled_level": "Ga with 3 O has 24% (and gains 0.74 e), Zn with 3 O has 17% (and gains 0.36 e)", "closest_of_those_metals": "Ga–Zn at 2.56 Å, against 2.94 in the perfect film"}, "film's_change": {"furthest_move": "Zn by 0.58 Å", "move_over_0.5_Å": "1 Zn", "bonds_made": "1 Zn–O"}, "atoms_within_3.5_Å_xyz": "Ga -0.50 0.52 -1.54; Zn 1.57 -0.66 -0.59; In -1.29 -1.36 1.51; O -1.92 -1.98 -0.44; O -0.63 0.25 2.73; O 0.22 2.21 -2.07; O -0.47 -0.72 -2.96; O -2.34 0.90 -1.87; O 2.93 -0.57 0.93; Zn 1.73 2.49 -0.87; O 2.72 0.92 -1.43; O 0.21 -2.85 1.72; O -3.07 0.25 1.29; O 1.71 -2.49 -1.44; In -1.94 1.81 2.13", "trapped_electrons'_Kohn–Sham_level_eV": {"r²SCAN": -0.61, "HSE06": -1.14, "DD-PBE0": -1.97, "HISS": -1.6, "HSE06, relaxed": -1.21}, "formation_energy_eV": {"r²SCAN": 4.0, "HSE06": 3.88, "DD-PBE0": 3.95, "HISS": 4.38, "HSE06, relaxed": 3.87}, "a_lower_form_one_hop_away": {"hop": "the vacancy moves", "barrier_in_r²SCAN_eV": 0.87, "formation_energy_eV": {"r²SCAN": 3.94, "HSE06": 3.83, "DD-PBE0": 3.93, "HISS": 4.44}}}], "level_(+2/0)_from_the_conduction_edge_eV": {"r²SCAN": 0.49, "HSE06": 0.32, "DD-PBE0": -0.06, "HISS": 0.11, "HSE06, relaxed": 0.29}, "that_level_with_the_lower_forms_one_hop_away_eV": {"r²SCAN": 0.62, "HSE06": 0.44, "DD-PBE0": 0.06, "HISS": 0.2}, "stable_charge_at_the_conduction_edge,_before_any_hop": {"r²SCAN": "+2", "HSE06": "+2", "DD-PBE0": "0", "HISS": "+2", "HSE06, relaxed": "+2"}, "those_methods_agree_on_it": false, "levels_with_every_charge_at_the_chosen_site_eV": {"(+2/+1)": {"r²SCAN": 1.09, "HSE06": 1.02, "DD-PBE0": 0.66, "HISS": 0.89, "HSE06, relaxed": 0.98}, "(+1/0)": {"r²SCAN": -0.11, "HSE06": -0.37, "DD-PBE0": -0.77, "HISS": -0.68, "HSE06, relaxed": -0.4}}, "correlation_energy_U_there,_the_second_electron's_level_less_the_first's_eV": {"r²SCAN": -1.2, "HSE06": -1.39, "DD-PBE0": -1.42, "HISS": -1.57, "HSE06, relaxed": -1.38}, "notes": ["At charge +1, in r²SCAN, the highest filled level lies over the conduction edge or within 0.6 eV of it, so in a larger cell the band may take its electrons.", "In DD-PBE0, the other charge is the stable one after that hop."], "note_on_the_runs": "A run of rough relaxations has up to four, with the time of all and the steps of the longest.", "run_times": ["rough r²SCAN relaxations of a search, in our DFT code, 19 runs (167 to 168 atoms): 65 to 507 s each on 4 vCPUs (AMD EPYC).", "relaxations with a learned potential, and not DFT, 2 runs (167 atoms): 6 to 8 s each on one shared H100.", "rough r²SCAN relaxations of a search, in our DFT code, 11 runs (167 to 168 atoms): 47 to 605 s each on 8 vCPUs (AMD EPYC).", "r²SCAN relaxation and single point, in our DFT code, 6 runs (167 to 168 atoms): 148 to 453 s each on 8 vCPUs (AMD EPYC).", "single points in HSE06, DD-PBE0, HISS, with the search for lower states, in our DFT code, 3 runs (167 atoms): 43 to 111 s each on one H200.", "HSE06 relaxation and single point, in our DFT code, 4 runs (167 to 168 atoms): 25 to 52 s each on one H200.", "the molecule O₂ in each method, in our DFT code (2 atoms): 231 s on 8 vCPUs (AMD EPYC).", "r²SCAN force constants by finite differences, in our DFT code (168 atoms): 210 s on 8 vCPUs (AMD EPYC).", "single points in HSE06, DD-PBE0, HISS, with the search for lower states, in our DFT code (168 atoms): 45 s on one H100.", "single points in r²SCAN, HSE06, DD-PBE0, HISS, with the search for lower states, in our DFT code (168 atoms): 114 s on one H200.", "single points in HSE06, with the search for lower states, in our DFT code (168 atoms): 34 s on one H200."]}